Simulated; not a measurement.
{"material": "Fm-3m Co₂MnSi(110) on P6₄22 TaSi₂(10-10)", "family": "joints between two conductors", "design": {"substrate": "TaSi2", "film": "Co2MnSi", "fit": 1}, "method": "One abrupt interface between two stoichiometric slabs in vacuum, at 0 K, with the film strained to the substrate. Indices are on the axes of each space group's standard setting. Each crystal was relaxed beforehand in r²SCAN+rVV10 in VASP. The learned potential PET-MAD ranked its faces and endings, and with D3 chose the arrangement, and but for magnetic metals and some other magnets set the film's thinning and inner displacements and each slab's far face, which DFT holds as they are. r²SCAN+rVV10 in our DFT code (PAW, 480 eV, dipole correction) relaxed up to 6 Å on each side of the interface, and the same atoms of each slab alone, for up to three pairs of endings. The values are those of the pair with the highest work of separation less the cost of its two cuts, which is the potential's less what the bare slabs gain in DFT.", "check_against_measurements": {"summary": "The works were compared with published values for 30 pairs. The 6 pairs of solid elements, whose values rest on estimated surface energies, were 0.27 J/m² off (root mean square), but the 24 of a metal on a carbide, nitride or boride, mostly measured as liquid drops and then raised by 28% (the median by which the solid metals' calculated surface energies exceed their liquids' measured surface tensions), were 1.3 J/m² too high on average, and their differences hardly beat predicting none (1.15 against 1.26 J/m²). The work functions of 41 faces, nearly all of elements, were 0.31 eV off, and 0.11 eV too low on average. Works between other compounds, and the distance, are unchecked. About a fifth of the library was added after this comparison: most of its magnets, ordered alloys and semimetals, every crystal of over 24 atoms, and those with Pr, Nd or a noble gas.", "properties": {"work of separation": {"bar": "missed, with an error in a change of 1.18 J/m², against a bar of 0.45 and 1.44 for predicting no change", "least_change_taken_as_resolved": "1.45 J/m²"}, "contact potential": {"bar": "missed, with an error in a change of 0.41 eV, against a bar of 0.30 and 0.82 for predicting no change", "least_change_taken_as_resolved": "0.45 eV"}}}, "warnings": ["Nothing tests how far the two crystals would react in time, or whether this interface could be grown. Other faces, endings or oxygen contents can give very different values."], "substrate": {"formula": "TaSi2", "space_group": "P6_422", "lattice_lengths_A": [4.767, 4.767, 6.553], "face": "(10-10)", "cells_in_the_ending": 1, "outer_planes_before_relaxing": "Si₂, Si at 0.7 Å, Ta₂ at 1.4 Å, Si at 2.2 Å", "on_the_relaxed_bare_face": "each element's outermost atom lies at a depth of 0.0 Å for Si and 1.2 Å for Ta", "bare_work_function_eV": 4.47}, "film": {"formula": "Co2MnSi", "space_group": "Fm-3m", "lattice_lengths_A": [5.573, 5.573, 5.573], "face": "(110)", "cells_in_the_ending": 1, "outer_planes_before_relaxing": "Co₂MnSi, Co₂MnSi at 2.0 Å", "on_the_relaxed_bare_face": "each element's outermost atom lies at a depth of 0.0 Å for Mn, 0.2 Å for Co and 0.2 Å for Si", "note": "The lattice lengths are the unstrained crystal's, and the bare levels the strained film's.", "bare_work_function_eV": 4.77}, "fit": "3 cells of Co₂MnSi(110) on 2 of TaSi₂(10-10), with [1-1-2] along [0001], in 62.5 Å² and 126 atoms; the film is strained by −1.2% and −4.0% in the plane and +2.9% along its normal", "values": {"work_of_separation_J_per_m2": 3.89, "shortest_distance_across_A": 2.21, "contact_potential_eV": 0.29}, "standard_errors": {"work_of_separation_J_per_m2": 0.14, "contact_potential_eV": 0.32, "shortest_distance_across_A": 0.07}, "definitions": {"work_of_separation_J_per_m2": "The energy to part the interface into two relaxed slabs, with the film still strained.", "shortest_distance_across_A": "The shortest distance between an atom of the substrate and one of the film.", "contact_potential_eV": "The film's work function less the substrate's, on the bare faces that join.", "standard_errors": "Rough allowances for tied endings, a field in a slab, charge in r²SCAN's bands or a semimetal's gap on the k-mesh. They aren't statistical, and leave out the method's own error."}, "search": ["the learned potential PET-MAD, with D3's dispersion, relaxed 32 placings of 2 pairs of endings, and has a work of separation of 3.38 J/m² for this one", "TaSi₂ ends, before relaxing and in one cell of its face, in Si₂, Si at 0.7 Å, Ta₂ at 1.4 Å, Si at 2.2 Å", "Co₂MnSi ends, before relaxing and in one cell of its face, in Co₂MnSi, Co₂MnSi at 2.0 Å", "the potential has no spin, and was given Ni in place of Co", "in the search, ferromagnetic Co₂MnSi kept its bulk's structure throughout"], "other_endings": ["in the same DFT with TaSi₂ ending in Ta, Si₂ at 0.7 Å, Si at 1.3 Å, Ta₂ at 2.1 Å, which ranks 0.29 J/m² behind: contact potential +0.93 eV and work of separation 3.60 J/m², with a bare work function of 3.84 eV for TaSi₂ and Co–Si nearest across (its joined cell's furthest atom, of Si, moved 0.92 Å)", "another pair of endings ties with the first, in this ranking or in the potential's alone, so its values could have come first"], "bonding": "shortest distance across 2.21 Å (Co–Si, the film's atom first); contacts within 1.17 times their covalent radii and 0.7 Å of both atoms' shortest: Co–Si 19.2 per nm² at 2.21–2.43 Å, Mn–Si 9.6 per nm² at 2.48–2.67 Å, Mn–Ta 4.8 per nm² at 3.05–3.17 Å", "structure": {"cell_A": [[0.0, 6.553, 0.0], [-9.534, 0.0, 0.0], [0.0, 0.0, 36.0]], "symbols": "Ta Si Si Si Ta Ta Si Si Si Ta Si Si Si Ta Ta Si Si Si Ta Si Si Si Ta Ta Si Si Si Ta Si Si Si Ta Ta Si Si Si Ta Si Si Si Ta Ta Si Si Si Ta Si Si Si Ta Ta Si Si Si Co Co Mn Si Co Co Mn Si Co Co Mn Si Co Co Mn Si Co Co Mn Si Co Co Mn Si Co Co Mn Si Co Co Mn Si Co Co Mn Si Co Co Mn Si Co Co Mn Si Co Co Mn Si Co Co Mn Si Co Co Mn Si Co Co Mn Si Co Co Mn Si Co Co Mn Si Co Co Mn Si", "substrate_atoms": 54, "positions_from_the_learned_potential_A": [[-2.38, 4.37, 6.5], [-1.28, 0.06, 6.81], [-3.47, 2.12, 6.82], [-9.53, 4.37, 7.46], [-3.57, 6.54, 8.26], [-1.2, 2.2, 8.27], [-2.38, 4.37, 9.09], [-3.54, 2.19, 9.64], [-1.23, 6.55, 9.63], [-4.77, 4.37, 10.35], [-3.52, 0.0, 10.97], [-1.25, 2.18, 10.97], [-2.38, 4.37, 11.61], [-1.19, 0.0, 12.37], [-3.58, 2.18, 12.37], [-4.77, 4.36, 13.14], [-1.14, 2.21, 13.74], [-3.62, 6.53, 13.73], [-2.38, 4.36, 14.45], [-1.09, 0.03, 14.98], [-3.67, 2.15, 14.99], [-0.0, 4.37, 15.76], [-3.49, 6.51, 16.42], [-1.28, 2.2, 16.45], [-2.37, 4.37, 17.47], [-3.76, 2.28, 17.52], [-0.99, 6.36, 17.48], [-7.15, 4.37, 6.5], [-6.05, 0.06, 6.81], [-8.24, 2.12, 6.82], [-4.77, 4.37, 7.46], [-8.33, 6.54, 8.26], [-5.97, 2.2, 8.27], [-7.15, 4.37, 9.09], [-8.3, 2.19, 9.64], [-6.0, 6.55, 9.63], [-0.0, 4.37, 10.35], [-8.28, 0.0, 10.97], [-6.02, 2.18, 10.97], [-7.15, 4.37, 11.61], [-5.96, 0.0, 12.37], [-8.34, 2.18, 12.37], [-9.53, 4.37, 13.14], [-5.92, 2.19, 13.74], [-8.38, 6.54, 13.74], [-7.15, 4.36, 14.43], [-5.86, 0.02, 15.02], [-8.44, 2.16, 15.03], [-4.77, 4.36, 15.76], [-8.24, 6.52, 16.44], [-6.05, 2.21, 16.45], [-7.1, 4.39, 17.37], [-8.54, 2.26, 17.6], [-5.72, 6.44, 17.59], [-4.54, 4.23, 29.5], [-6.13, 2.05, 29.5], [-6.93, 4.23, 29.5], [-8.52, 2.05, 29.5], [-7.72, 3.14, 27.47], [-6.13, 5.32, 27.47], [-6.93, 0.95, 27.47], [-5.34, 3.14, 27.47], [-4.54, 4.23, 25.44], [-6.13, 2.05, 25.44], [-6.93, 4.23, 25.44], [-8.52, 2.05, 25.44], [-7.72, 3.14, 23.42], [-6.13, 5.32, 23.42], [-6.93, 0.95, 23.42], [-5.34, 3.14, 23.42], [-4.54, 4.23, 21.39], [-6.13, 2.05, 21.39], [-6.93, 4.23, 21.39], [-8.52, 2.05, 21.39], [-7.72, 3.14, 19.36], [-6.13, 5.32, 19.36], [-6.93, 0.95, 19.36], [-5.34, 3.14, 19.36], [-7.72, 6.41, 29.5], [-9.31, 4.23, 29.5], [-0.57, 6.41, 29.5], [-2.16, 4.23, 29.5], [-1.37, 5.32, 27.47], [-9.31, 0.95, 27.47], [-0.57, 3.14, 27.47], [-8.52, 5.32, 27.47], [-7.72, 6.41, 25.44], [-9.31, 4.23, 25.44], [-0.57, 6.41, 25.44], [-2.16, 4.23, 25.44], [-1.37, 5.32, 23.42], [-9.31, 0.95, 23.42], [-0.57, 3.14, 23.42], [-8.52, 5.32, 23.42], [-7.72, 6.41, 21.39], [-9.31, 4.23, 21.39], [-0.57, 6.41, 21.39], [-2.16, 4.23, 21.39], [-1.37, 5.32, 19.36], [-9.31, 0.95, 19.36], [-0.57, 3.14, 19.36], [-8.52, 5.32, 19.36], [-1.37, 2.05, 29.5], [-2.96, 6.41, 29.5], [-3.75, 2.05, 29.5], [-5.34, 6.41, 29.5], [-4.54, 0.95, 27.47], [-2.96, 3.14, 27.47], [-3.75, 5.32, 27.47], [-2.16, 0.95, 27.47], [-1.37, 2.05, 25.44], [-2.96, 6.41, 25.44], [-3.75, 2.05, 25.44], [-5.34, 6.41, 25.44], [-4.54, 0.95, 23.42], [-2.96, 3.14, 23.42], [-3.75, 5.32, 23.42], [-2.16, 0.95, 23.42], [-1.37, 2.05, 21.39], [-2.96, 6.41, 21.39], [-3.75, 2.05, 21.39], [-5.34, 6.41, 21.39], [-4.54, 0.95, 19.36], [-2.96, 3.14, 19.36], [-3.75, 5.32, 19.36], [-2.16, 0.95, 19.36]], "relaxed_positions_A": [[-2.38, 4.37, 6.5], [-1.28, 0.06, 6.81], [-3.47, 2.12, 6.82], [-9.53, 4.37, 7.46], [-3.57, 6.54, 8.26], [-1.2, 2.2, 8.27], [-2.38, 4.37, 9.09], [-3.54, 2.19, 9.64], [-1.23, 6.55, 9.63], [-4.77, 4.37, 10.35], [-3.52, 0.0, 10.97], [-1.25, 2.18, 10.97], [-2.38, 4.37, 11.61], [-1.19, 0.0, 12.37], [-3.58, 2.18, 12.37], [-4.77, 4.36, 13.14], [-1.14, 2.19, 13.78], [-3.63, 6.54, 13.77], [-2.39, 4.37, 14.45], [-1.11, 0.0, 15.06], [-3.65, 2.18, 15.06], [0.0, 4.38, 15.78], [-3.48, 6.54, 16.48], [-1.27, 2.19, 16.52], [-2.33, 4.39, 17.57], [-3.76, 2.37, 17.6], [-1.01, 6.37, 17.63], [-7.15, 4.37, 6.5], [-6.05, 0.06, 6.81], [-8.24, 2.12, 6.82], [-4.77, 4.37, 7.46], [-8.33, 6.54, 8.26], [-5.97, 2.2, 8.27], [-7.15, 4.37, 9.09], [-8.3, 2.19, 9.64], [-6.0, 6.55, 9.63], [-0.0, 4.37, 10.35], [-8.28, 0.0, 10.97], [-6.02, 2.18, 10.97], [-7.15, 4.37, 11.61], [-5.96, 0.0, 12.37], [-8.34, 2.18, 12.37], [-9.54, 4.37, 13.14], [-5.92, 2.18, 13.79], [-8.39, 6.55, 13.78], [-7.15, 4.37, 14.43], [-5.88, -0.0, 15.09], [-8.42, 2.19, 15.09], [-4.77, 4.35, 15.78], [-8.26, 6.55, 16.5], [-6.04, 2.18, 16.53], [-7.16, 4.4, 17.48], [-8.53, 2.31, 17.66], [-5.7, 6.36, 17.66], [-4.67, 4.33, 29.56], [-6.26, 2.14, 29.56], [-7.05, 4.33, 29.56], [-8.64, 2.14, 29.56], [-7.85, 3.24, 27.53], [-6.26, 5.42, 27.53], [-7.05, 1.05, 27.53], [-5.47, 3.24, 27.53], [-4.67, 4.33, 25.5], [-6.26, 2.14, 25.5], [-7.05, 4.33, 25.5], [-8.64, 2.14, 25.5], [-7.85, 3.24, 23.51], [-6.25, 5.41, 23.51], [-7.05, 1.05, 23.5], [-5.46, 3.23, 23.5], [-4.65, 4.36, 21.49], [-6.27, 2.12, 21.44], [-7.05, 4.32, 21.56], [-8.64, 2.14, 21.49], [-7.79, 3.32, 19.49], [-6.3, 5.36, 19.54], [-7.09, 1.05, 19.31], [-5.42, 3.26, 19.6], [-7.85, 6.51, 29.56], [-9.44, 4.33, 29.56], [-0.7, 6.51, 29.56], [-2.29, 4.33, 29.56], [-1.49, 5.42, 27.53], [-9.44, 1.05, 27.53], [-0.7, 3.24, 27.53], [-8.64, 5.42, 27.53], [-7.85, 6.51, 25.5], [-9.44, 4.33, 25.5], [-0.7, 6.51, 25.5], [-2.29, 4.33, 25.5], [-1.49, 5.43, 23.5], [-9.43, 1.04, 23.5], [-0.7, 3.23, 23.51], [-8.64, 5.42, 23.5], [-7.84, 6.54, 21.45], [-9.44, 4.29, 21.49], [-0.69, 6.52, 21.52], [-2.28, 4.33, 21.55], [-1.51, 5.42, 19.57], [-9.5, 0.98, 19.32], [-0.66, 3.25, 19.31], [-8.68, 5.41, 19.6], [-1.49, 2.14, 29.56], [-3.08, 6.51, 29.56], [-3.88, 2.14, 29.56], [-5.47, 6.51, 29.56], [-4.67, 1.05, 27.53], [-3.08, 3.24, 27.53], [-3.88, 5.42, 27.53], [-2.29, 1.05, 27.53], [-1.49, 2.14, 25.5], [-3.08, 6.51, 25.5], [-3.88, 2.14, 25.5], [-5.47, 6.51, 25.5], [-4.67, 1.06, 23.49], [-3.08, 3.22, 23.49], [-3.87, 5.42, 23.51], [-2.28, 1.05, 23.5], [-1.47, 2.17, 21.46], [-3.1, 6.48, 21.48], [-3.88, 2.13, 21.49], [-5.47, 6.51, 21.5], [-4.65, 1.13, 19.3], [-3.05, 3.23, 19.5], [-3.9, 5.43, 19.3], [-2.31, 1.04, 19.61]], "largest_force_eV_per_A": 0.067}, "run_times": ["structure search with the learned potential PET-MAD and D3 (126 atoms): 176 s on 16 vCPUs (AMD EPYC).", "r²SCAN+rVV10 relaxation of a slab in our DFT code, 6 runs (54 to 126 atoms): 55 to 3,527 s each on 16 vCPUs (AMD EPYC).", "r²SCAN+rVV10 single point of a slab in our DFT code, 2 runs (126 atoms): 329 to 402 s each on 60 vCPUs (AMD EPYC).", "r²SCAN+rVV10 single point of a slab in our DFT code, 3 runs (54 to 72 atoms): 40 to 248 s each on 16 vCPUs (AMD EPYC)."]}